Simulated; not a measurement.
{"material": "amorphous Ga₀.₅Si₀.₅O₁.₅N₀.₁₇ on GaN", "family": "amorphous insulators on GaN and silicon carbide", "design": {"channel": "GaN", "host": "Si", "guest": "Ga", "share": 0.5, "nitrogen": 0.1}, "what": "one periodic stack of amorphous Ga₀.₅Si₀.₅O₁.₅N₀.₁₇ and GaN(0001), with two interfaces", "formula": "Ga144H18N128O81Si24", "method": "Quenched from the melt with the learned potential PET-MAD, and partly relaxed in r²SCAN with the channel's inner planes held. The barriers use this stack's line-up, HSE06 edges for the channel, and dielectric-dependent PBE0 edges for the vibrating glass. The channel is two mirrored halves, whose backs are capped with hydrogen and face each other across a gap.", "check_against_measurements": {"summary": "Barriers for holes were compared with 18 photoemission values from three groups, mostly of simple oxides on GaN. A change of insulator within one group's values was 0.63 eV off, against 1.03 eV for predicting no change, but among the metal oxides alone it was hardly better than predicting no change. Barriers for electrons failed the same check (1.6 eV off, no better than no change), and oxynitrides, the interface's own dipole and the other properties are unchecked.", "properties": {"barrier for holes": {"bar": "missed, with an error in a change of 0.63 eV, where 0.5 was allowed and predicting no change gives 1.03", "least_change_taken_as_resolved": "0.65 eV"}}, "failed": {"barrier for electrons": "an error in a change of 1.63 eV, against a bar of 0.50 and 1.60 for predicting no change"}}, "known_limit": "Against 12 measured cases on GaN and SiC, ten of this method's conduction edges were within about 0.8 eV, as often high as low. MgO's was about 3 eV too low, and that of an oxide of Al and Ti 1.5 eV too high. So a change in the barrier for electrons between insulators was no better than predicting none.", "caveats": ["By our own rule, a cell is partly crystallised if its cations' strongest Bragg peak is over half a perfect crystal's. Glassy ones have 0.15 to 0.4 of it, and some lie between.", "The hybrid's gaps of these glasses can miss those of real films by about 2 eV either way. Silica's is 9.9 eV against a measured 8.9 (Afanas'ev and Stesmans, 2000), and MgO's barriers on GaN are 2.3 eV for holes and 0.1 for electrons, against a measured 1.2 and 2.8 (Supardan and colleagues, 2019)."], "against_photoemission": "This very pair wasn't compared. In the check's Ga₂O₃ on GaN, the insulator's conduction edge over the channel's valence edge is 0.38 eV below one group's measured value, and the barrier for holes is within 0.1 eV of one group's measured value. In the check's SiO₂ on GaN, the barrier for holes is within 0.1 eV of the median of 2 series of measurements (whose values span 1.2 eV). Nitrogen moves the valence edge, and this design may miss by another amount.", "quench_ps": 13.8, "partly_crystallised": false, "strongest_bragg_peak_of_the_cations": 0.243, "barriers_ev": {"electrons": 1.847, "holes": 1.356}, "r2scan_gap_at_one_k_point_ev": 1.063, "largest_force_left_ev_angstrom": 0.182, "structure_from_learned_potential": {"lattice_angstrom": [[9.567, 5.524, 0.0], [-9.567, 5.524, 0.0], [0.0, 0.0, 48.739]], "sites_fractional": [["Ga", 0.0056, 0.5012, 0.5751], ["Ga", 0.1694, 0.8388, 0.5751], ["Ga", 0.999, 0.0035, 0.5721], ["Ga", 0.1681, 0.3304, 0.5748], ["Ga", 0.3355, 0.6649, 0.5765], ["Ga", 0.3435, 0.1705, 0.5732], ["Ga", 0.5011, 0.5024, 0.5742], ["Ga", 0.6648, 0.832, 0.5756], ["Ga", 0.5004, 1.0, 0.5747], ["Ga", 0.6727, 0.3381, 0.5735], ["Ga", 0.8368, 0.6698, 0.5779], ["Ga", 0.8316, 0.1642, 0.5787], ["N", 0.1711, 0.6708, 0.5637], ["N", 0.335, 0.0008, 0.5613], ["N", 0.1734, 0.1682, 0.562], ["N", 0.3326, 0.498, 0.562], ["N", 0.498, 0.831, 0.5621], ["N", 0.5063, 0.3398, 0.5612], ["N", 0.6705, 0.6678, 0.563], ["N", 0.8291, 0.9999, 0.5623], ["N", 0.6671, 0.1679, 0.5625], ["N", 0.8416, 0.5069, 0.5626], ["N", 0.0007, 0.835, 0.5624], ["N", 0.001, 0.3309, 0.5628], ["Ga", 0.1677, 0.6673, 0.5228], ["Ga", 0.3337, 0.9997, 0.5218], ["Ga", 0.168, 0.1675, 0.5218], ["Ga", 0.3331, 0.4999, 0.5221], ["Ga", 0.4995, 0.8327, 0.5224], ["Ga", 0.5012, 0.3346, 0.5216], ["Ga", 0.6681, 0.6673, 0.5227], ["Ga", 0.8315, 0.0004, 0.5223], ["Ga", 0.6672, 0.1665, 0.5226], ["Ga", 0.835, 0.5019, 0.5225], ["Ga", 0.9996, 0.8325, 0.5223], ["Ga", 0.9993, 0.3322, 0.5228], ["N", 0.0, 0.5, 0.5093], ["N", 0.1667, 0.8333, 0.5093], ["N", 0.0, 0.0, 0.5093], ["N", 0.1667, 0.3333, 0.5093], ["N", 0.3333, 0.6667, 0.5093], ["N", 0.3333, 0.1667, 0.5093], ["N", 0.5, 0.5, 0.5093], ["N", 0.6667, 0.8333, 0.5093], ["N", 0.5, 0.0, 0.5093], ["N", 0.6667, 0.3333, 0.5093], ["N", 0.8333, 0.6667, 0.5093], ["N", 0.8333, 0.1667, 0.5093], ["Ga", 0.0, 0.5, 0.4691], ["Ga", 0.1667, 0.8333, 0.4691], ["Ga", 0.0, 0.0, 0.4691], ["Ga", 0.1667, 0.3333, 0.4691], ["Ga", 0.3333, 0.6667, 0.4691], ["Ga", 0.3333, 0.1667, 0.4691], ["Ga", 0.5, 0.5, 0.4691], ["Ga", 0.6667, 0.8333, 0.4691], ["Ga", 0.5, 0.0, 0.4691], ["Ga", 0.6667, 0.3333, 0.4691], ["Ga", 0.8333, 0.6667, 0.4691], ["Ga", 0.8333, 0.1667, 0.4691], ["N", 0.1667, 0.6667, 0.456], ["N", 0.3333, 1.0, 0.456], ["N", 0.1667, 0.1667, 0.456], ["N", 0.3333, 0.5, 0.456], ["N", 0.5, 0.8333, 0.456], ["N", 0.5, 0.3333, 0.456], ["N", 0.6667, 0.6667, 0.456], ["N", 0.8333, 1.0, 0.456], ["N", 0.6667, 0.1667, 0.456], ["N", 0.8333, 0.5, 0.456], ["N", 0.0, 0.8333, 0.456], ["N", 1.0, 0.3333, 0.456], ["Ga", 0.1667, 0.6667, 0.4158], ["Ga", 0.3333, 1.0, 0.4158], ["Ga", 0.1667, 0.1667, 0.4158], ["Ga", 0.3333, 0.5, 0.4158], ["Ga", 0.5, 0.8333, 0.4158], ["Ga", 0.5, 0.3333, 0.4158], ["Ga", 0.6667, 0.6667, 0.4158], ["Ga", 0.8333, 1.0, 0.4158], ["Ga", 0.6667, 0.1667, 0.4158], ["Ga", 0.8333, 0.5, 0.4158], ["Ga", 0.0, 0.8333, 0.4158], ["Ga", 1.0, 0.3333, 0.4158], ["N", 0.0, 0.5, 0.4027], ["N", 0.1667, 0.8333, 0.4027], ["N", 0.0, 0.0, 0.4027], ["N", 0.1667, 0.3333, 0.4027], ["N", 0.3333, 0.6667, 0.4027], ["N", 0.3333, 0.1667, 0.4027], ["N", 0.5, 0.5, 0.4027], ["N", 0.6667, 0.8333, 0.4027], ["N", 0.5, 0.0, 0.4027], ["N", 0.6667, 0.3333, 0.4027], ["N", 0.8333, 0.6667, 0.4027], ["N", 0.8333, 0.1667, 0.4027], ["Ga", 0.0, 0.5, 0.3625], ["Ga", 0.1667, 0.8333, 0.3625], ["Ga", 0.0, 0.0, 0.3625], ["Ga", 0.1667, 0.3333, 0.3625], ["Ga", 0.3333, 0.6667, 0.3625], ["Ga", 0.3333, 0.1667, 0.3625], ["Ga", 0.5, 0.5, 0.3625], ["Ga", 0.6667, 0.8333, 0.3625], ["Ga", 0.5, 0.0, 0.3625], ["Ga", 0.6667, 0.3333, 0.3625], ["Ga", 0.8333, 0.6667, 0.3625], ["Ga", 0.8333, 0.1667, 0.3625], ["N", 0.1667, 0.6667, 0.3494], ["N", 0.3333, 1.0, 0.3494], ["N", 0.1667, 0.1667, 0.3494], ["N", 0.3333, 0.5, 0.3494], ["N", 0.5, 0.8333, 0.3494], ["N", 0.5, 0.3333, 0.3494], ["N", 0.6667, 0.6667, 0.3494], ["N", 0.8333, 1.0, 0.3494], ["N", 0.6667, 0.1667, 0.3494], ["N", 0.8333, 0.5, 0.3494], ["N", 0.0, 0.8333, 0.3494], ["N", 1.0, 0.3333, 0.3494], ["H", 0.3333, 1.0, 0.3285], ["H", 0.1667, 0.1667, 0.3285], ["H", 0.3333, 0.5, 0.3285], ["H", 0.5, 0.8333, 0.3285], ["H", 0.6667, 0.6667, 0.3285], ["H", 0.6667, 0.1667, 0.3285], ["H", 0.8333, 0.5, 0.3285], ["H", 0.0, 0.8333, 0.3285], ["H", 1.0, 0.3333, 0.3285], ["Ga", 0.9981, 0.4987, 0.9986], ["Ga", 0.1639, 0.8324, 0.9982], ["Ga", 0.9994, 0.0026, 0.0024], ["Ga", 0.1654, 0.3282, 0.9984], ["Ga", 0.3357, 0.6726, 0.0054], ["Ga", 0.3385, 0.1678, 0.0006], ["Ga", 0.5012, 0.4979, 0.0009], ["Ga", 0.6623, 0.8314, 0.001], ["Ga", 0.4939, 0.9967, 0.9992], ["Ga", 0.6638, 0.3329, 0.9977], ["Ga", 0.8297, 0.6674, 0.0012], ["Ga", 0.8315, 0.1666, 0.0005], ["N", 0.1653, 0.6656, 0.0125], ["N", 0.3279, 0.9959, 0.0132], ["N", 0.1692, 0.1669, 0.0136], ["N", 0.3317, 0.4996, 0.0113], ["N", 0.5016, 0.8342, 0.0153], ["N", 0.5041, 0.337, 0.0144], ["N", 0.6638, 0.6663, 0.014], ["N", 0.8293, 0.9971, 0.0135], ["N", 0.6621, 0.1649, 0.012], ["N", 0.8332, 0.5022, 0.0126], ["N", 0.9966, 0.8337, 0.0134], ["N", 0.0023, 0.3328, 0.0127], ["Ga", 0.1648, 0.6666, 0.0533], ["Ga", 0.3324, 0.9991, 0.0529], ["Ga", 0.1678, 0.167, 0.0535], ["Ga", 0.3329, 0.4985, 0.0533], ["Ga", 0.5014, 0.8348, 0.0546], ["Ga", 0.5015, 0.3337, 0.0536], ["Ga", 0.6666, 0.6667, 0.0537], ["Ga", 0.8327, 0.9996, 0.0536], ["Ga", 0.6656, 0.1667, 0.0525], ["Ga", 0.8328, 0.4998, 0.0527], ["Ga", 0.9999, 0.8332, 0.0533], ["Ga", 0.0008, 0.3335, 0.0528], ["N", 0.0, 0.5, 0.0664], ["N", 0.1667, 0.8333, 0.0664], ["N", 0.0, 0.0, 0.0664], ["N", 0.1667, 0.3333, 0.0664], ["N", 0.3333, 0.6667, 0.0664], ["N", 0.3333, 0.1667, 0.0664], ["N", 0.5, 0.5, 0.0664], ["N", 0.6667, 0.8333, 0.0664], ["N", 0.5, 0.0, 0.0664], ["N", 0.6667, 0.3333, 0.0664], ["N", 0.8333, 0.6667, 0.0664], ["N", 0.8333, 0.1667, 0.0664], ["Ga", 0.0, 0.5, 0.1066], ["Ga", 0.1667, 0.8333, 0.1066], ["Ga", 0.0, 0.0, 0.1066], ["Ga", 0.1667, 0.3333, 0.1066], ["Ga", 0.3333, 0.6667, 0.1066], ["Ga", 0.3333, 0.1667, 0.1066], ["Ga", 0.5, 0.5, 0.1066], ["Ga", 0.6667, 0.8333, 0.1066], ["Ga", 0.5, 0.0, 0.1066], ["Ga", 0.6667, 0.3333, 0.1066], ["Ga", 0.8333, 0.6667, 0.1066], ["Ga", 0.8333, 0.1667, 0.1066], ["N", 0.1667, 0.6667, 0.1197], ["N", 0.3333, 1.0, 0.1197], ["N", 0.1667, 0.1667, 0.1197], ["N", 0.3333, 0.5, 0.1197], ["N", 0.5, 0.8333, 0.1197], ["N", 0.5, 0.3333, 0.1197], ["N", 0.6667, 0.6667, 0.1197], ["N", 0.8333, 1.0, 0.1197], ["N", 0.6667, 0.1667, 0.1197], ["N", 0.8333, 0.5, 0.1197], ["N", 0.0, 0.8333, 0.1197], ["N", 1.0, 0.3333, 0.1197], ["Ga", 0.1667, 0.6667, 0.1599], ["Ga", 0.3333, 1.0, 0.1599], ["Ga", 0.1667, 0.1667, 0.1599], ["Ga", 0.3333, 0.5, 0.1599], ["Ga", 0.5, 0.8333, 0.1599], ["Ga", 0.5, 0.3333, 0.1599], ["Ga", 0.6667, 0.6667, 0.1599], ["Ga", 0.8333, 1.0, 0.1599], ["Ga", 0.6667, 0.1667, 0.1599], ["Ga", 0.8333, 0.5, 0.1599], ["Ga", 0.0, 0.8333, 0.1599], ["Ga", 1.0, 0.3333, 0.1599], ["N", 0.0, 0.5, 0.173], ["N", 0.1667, 0.8333, 0.173], ["N", 0.0, 0.0, 0.173], ["N", 0.1667, 0.3333, 0.173], ["N", 0.3333, 0.6667, 0.173], ["N", 0.3333, 0.1667, 0.173], ["N", 0.5, 0.5, 0.173], ["N", 0.6667, 0.8333, 0.173], ["N", 0.5, 0.0, 0.173], ["N", 0.6667, 0.3333, 0.173], ["N", 0.8333, 0.6667, 0.173], ["N", 0.8333, 0.1667, 0.173], ["Ga", 0.0, 0.5, 0.2132], ["Ga", 0.1667, 0.8333, 0.2132], ["Ga", 0.0, 0.0, 0.2132], ["Ga", 0.1667, 0.3333, 0.2132], ["Ga", 0.3333, 0.6667, 0.2132], ["Ga", 0.3333, 0.1667, 0.2132], ["Ga", 0.5, 0.5, 0.2132], ["Ga", 0.6667, 0.8333, 0.2132], ["Ga", 0.5, 0.0, 0.2132], ["Ga", 0.6667, 0.3333, 0.2132], ["Ga", 0.8333, 0.6667, 0.2132], ["Ga", 0.8333, 0.1667, 0.2132], ["N", 0.1667, 0.6667, 0.2263], ["N", 0.3333, 1.0, 0.2263], ["N", 0.1667, 0.1667, 0.2263], ["N", 0.3333, 0.5, 0.2263], ["N", 0.5, 0.8333, 0.2263], ["N", 0.5, 0.3333, 0.2263], ["N", 0.6667, 0.6667, 0.2263], ["N", 0.8333, 1.0, 0.2263], ["N", 0.6667, 0.1667, 0.2263], ["N", 0.8333, 0.5, 0.2263], ["N", 0.0, 0.8333, 0.2263], ["N", 1.0, 0.3333, 0.2263], ["H", 0.3333, 1.0, 0.2472], ["H", 0.1667, 0.1667, 0.2472], ["H", 0.3333, 0.5, 0.2472], ["H", 0.5, 0.8333, 0.2472], ["H", 0.6667, 0.6667, 0.2472], ["H", 0.6667, 0.1667, 0.2472], ["H", 0.8333, 0.5, 0.2472], ["H", 0.0, 0.8333, 0.2472], ["H", 1.0, 0.3333, 0.2472], ["N", 0.8469, 0.3033, 0.6627], ["Si", 0.809, 0.5546, 0.783], ["O", 0.8628, 0.8878, 0.8243], ["O", 0.6201, 0.8083, 0.6125], ["O", 0.6068, 0.4996, 0.7095], ["N", 0.4253, 0.5639, 0.8619], ["N", 0.6935, 0.0106, 0.9205], ["Ga", 0.1413, 0.3522, 0.7943], ["O", 0.7131, 0.6031, 0.7992], ["Ga", 0.2438, 0.6067, 0.7452], ["O", 0.299, 0.5683, 0.7147], ["O", 0.0087, 0.0079, 0.9629], ["O", 0.4485, 0.8842, 0.7069], ["O", 0.3872, 0.9784, 0.6617], ["O", 0.1368, 0.0807, 0.8715], ["Si", 0.3315, 0.7079, 0.7944], ["O", 0.8855, 0.5931, 0.6724], ["O", 0.4745, 0.7555, 0.6588], ["O", 0.849, 0.1454, 0.9646], ["O", 0.1777, 0.7449, 0.6836], ["Si", 0.3584, 0.9866, 0.7954], ["N", 0.1427, 0.6519, 0.89], ["O", 0.4212, 0.3695, 0.908], ["Ga", 0.8134, 0.6884, 0.6537], ["O", 0.1594, 0.3093, 0.6146], ["O", 0.6828, 0.0178, 0.7494], ["Si", 0.8415, 0.1548, 0.9319], ["O", 0.5256, 0.5091, 0.9624], ["O", 0.7102, 0.2508, 0.8172], ["O", 0.1399, 0.2996, 0.7071], ["O", 0.1637, 0.0967, 0.7305], ["O", 0.4744, 0.0139, 0.8174], ["O", 0.2984, 0.0938, 0.7954], ["O", 0.2131, 0.1244, 0.9279], ["O", 0.4078, 0.7615, 0.7629], ["Ga", 0.9833, 0.8374, 0.9491], ["O", 0.99, 0.1607, 0.6545], ["Si", 0.0934, 0.1561, 0.632], ["Ga", 0.6821, 0.011, 0.884], ["O", 0.8415, 0.297, 0.9227], ["Ga", 0.5004, 0.9348, 0.7444], ["O", 0.6975, 0.3862, 0.6113], ["O", 0.3238, 0.6124, 0.6138], ["O", 0.9797, 0.522, 0.7104], ["Ga", 0.0434, 0.1662, 0.8819], ["Ga", 0.8314, 0.3529, 0.6275], ["O", 0.4287, 0.0298, 0.7634], ["O", 0.4402, 0.9148, 0.9662], ["Ga", 0.1598, 0.4774, 0.6302], ["O", 0.6371, 0.835, 0.8577], ["Si", 0.0951, 0.1512, 0.9426], ["O", 0.8546, 0.5405, 0.9236], ["Ga", 0.1835, 0.001, 0.8979], ["O", 0.9449, 0.8638, 0.6612], ["Si", 0.8764, 0.3641, 0.8184], ["O", 0.9521, 0.7171, 0.7814], ["Ga", 0.6002, 0.8656, 0.687], ["O", 0.3784, 0.4457, 0.6791], ["O", 0.9712, 0.3015, 0.8077], ["O", 0.996, 0.0269, 0.6097], ["Si", 0.6302, 0.0964, 0.8295], ["O", 0.194, 0.0983, 0.6421], ["O", 0.1014, 0.7886, 0.9633], ["O", 0.7402, 0.4904, 0.7539], ["O", 0.8841, 0.478, 0.7964], ["O", 0.6886, 0.8385, 0.7149], ["O", 0.4963, 0.4925, 0.6129], ["Ga", 0.3338, 0.0219, 0.63], ["O", 0.9223, 0.084, 0.728], ["Si", 0.2417, 0.4465, 0.6919], ["Ga", 0.3399, 0.1495, 0.7599], ["O", 0.6296, 0.6666, 0.9169], ["O", 0.1376, 0.3569, 0.8698], ["O", 0.6203, 0.096, 0.8623], ["Si", 0.0849, 0.1928, 0.7326], ["Si", 0.8369, 0.1526, 0.6506], ["O", 0.6104, 0.7832, 0.9631], ["Ga", 0.5702, 0.9251, 0.6344], ["O", 0.303, 0.9349, 0.8969], ["O", 0.7142, 0.0172, 0.819], ["Si", 0.5359, 0.4733, 0.6798], ["N", 0.99, 0.1606, 0.9189], ["Ga", 0.816, 0.7906, 0.793], ["O", 0.9867, 0.4757, 0.9619], ["Ga", 0.4987, 0.6449, 0.6327], ["Si", 0.1342, 0.9356, 0.725], ["Si", 0.1136, 0.7644, 0.7725], ["O", 0.6249, 0.6164, 0.6603], ["O", 0.1671, 0.473, 0.6663], ["O", 0.8176, 0.8762, 0.7625], ["Si", 0.6212, 0.3944, 0.7316], ["O", 0.2602, 0.3538, 0.8208], ["O", 0.1916, 0.29, 0.9616], ["Ga", 0.5345, 0.8865, 0.9397], ["O", 0.1373, 0.2711, 0.7615], ["Ga", 0.0819, 0.5106, 0.8645], ["O", 0.4036, 0.7688, 0.9151], ["O", 0.2128, 0.5542, 0.8367], ["O", 0.0086, 0.7931, 0.7124], ["Ga", 0.8276, 0.3808, 0.6935], ["N", 0.2441, 0.8053, 0.7966], ["O", 0.8592, 0.0576, 0.865], ["O", 0.7059, 0.3564, 0.9614], ["Ga", 0.4917, 0.5401, 0.895], ["O", 0.1734, 0.8792, 0.6127], ["N", 0.8093, 0.1753, 0.6159], ["Si", 0.8461, 0.4166, 0.9432], ["O", 0.4539, 0.7345, 0.816], ["O", 0.4641, 0.9686, 0.6119], ["O", 0.4673, 0.3062, 0.745], ["Ga", 0.0276, 0.8917, 0.6287], ["Ga", 0.0132, 0.6689, 0.9091], ["O", 0.4101, 0.1865, 0.6095], ["O", 0.9132, 0.4276, 0.8491], ["O", 0.3909, 0.8037, 0.8634], ["Ga", 0.5289, 0.3537, 0.6266], ["Si", 0.3105, 0.7938, 0.8925], ["O", 0.2328, 0.5453, 0.7824], ["Si", 0.2646, 0.4444, 0.8468], ["O", 0.5421, 0.3502, 0.6631], ["N", 0.6986, 0.0068, 0.6622], ["O", 0.8003, 0.7081, 0.9622], ["Si", 0.7755, 0.9503, 0.739], ["O", 0.2801, 0.979, 0.71], ["O", 0.8668, 0.7119, 0.6152], ["O", 0.1505, 0.9105, 0.7572], ["O", 0.0148, 0.8368, 0.912], ["Si", 0.3228, 0.8917, 0.6891], ["Si", 0.6405, 0.6621, 0.9496], ["Si", 0.7801, 0.9503, 0.8394], ["O", 0.4132, 0.1959, 0.9666], ["O", 0.6746, 0.3038, 0.7151], ["Si", 0.4672, 0.7272, 0.8496], ["Ga", 0.3927, 0.2962, 0.9411], ["O", 0.0133, 0.4891, 0.6136], ["Si", 0.0151, 0.6652, 0.695], ["O", 0.1186, 0.6635, 0.7499]]}, "structure_after_r2scan": {"lattice_angstrom": [[9.567, 5.524, 0.0], [-9.567, 5.524, 0.0], [0.0, 0.0, 48.739]], "sites_fractional": [["Ga", 0.0052, 0.5008, 0.5755], ["Ga", 0.1688, 0.8385, 0.5753], ["Ga", 0.9984, 0.0028, 0.5726], ["Ga", 0.1675, 0.3298, 0.5755], ["Ga", 0.3353, 0.6646, 0.5771], ["Ga", 0.3429, 0.1701, 0.5735], ["Ga", 0.5005, 0.5021, 0.5748], ["Ga", 0.6639, 0.8316, 0.5763], ["Ga", 0.4995, 0.9992, 0.5752], ["Ga", 0.6721, 0.3374, 0.5741], ["Ga", 0.8358, 0.6685, 0.5783], ["Ga", 0.8314, 0.1649, 0.5792], ["N", 0.171, 0.6706, 0.5638], ["N", 0.3347, 0.0008, 0.5614], ["N", 0.1725, 0.1677, 0.5623], ["N", 0.3321, 0.4975, 0.5624], ["N", 0.4976, 0.8306, 0.5623], ["N", 0.5061, 0.3396, 0.5615], ["N", 0.6699, 0.6676, 0.5633], ["N", 0.8288, 0.9997, 0.5626], ["N", 0.6667, 0.1675, 0.5627], ["N", 0.841, 0.506, 0.5628], ["N", 0.9996, 0.8343, 0.5626], ["N", 0.0015, 0.3311, 0.563], ["Ga", 0.1678, 0.6673, 0.523], ["Ga", 0.3337, 0.9997, 0.5219], ["Ga", 0.1679, 0.1675, 0.522], ["Ga", 0.333, 0.4998, 0.5224], ["Ga", 0.4994, 0.8327, 0.5226], ["Ga", 0.5013, 0.3347, 0.5218], ["Ga", 0.668, 0.6674, 0.523], ["Ga", 0.8313, 0.0003, 0.5227], ["Ga", 0.667, 0.1665, 0.5228], ["Ga", 0.8349, 0.5018, 0.5227], ["Ga", 0.9994, 0.8325, 0.5225], ["Ga", 0.9994, 0.3323, 0.523], ["N", 0.0, 0.5, 0.5093], ["N", 0.1667, 0.8333, 0.5093], ["N", 0.0, 0.0, 0.5093], ["N", 0.1667, 0.3333, 0.5093], ["N", 0.3333, 0.6667, 0.5093], ["N", 0.3333, 0.1667, 0.5093], ["N", 0.5, 0.5, 0.5093], ["N", 0.6667, 0.8333, 0.5093], ["N", 0.5, 0.0, 0.5093], ["N", 0.6667, 0.3333, 0.5093], ["N", 0.8333, 0.6667, 0.5093], ["N", 0.8333, 0.1667, 0.5093], ["Ga", 0.0, 0.5, 0.4691], ["Ga", 0.1667, 0.8333, 0.4691], ["Ga", 0.0, 0.0, 0.4691], ["Ga", 0.1667, 0.3333, 0.4691], ["Ga", 0.3333, 0.6667, 0.4691], ["Ga", 0.3333, 0.1667, 0.4691], ["Ga", 0.5, 0.5, 0.4691], ["Ga", 0.6667, 0.8333, 0.4691], ["Ga", 0.5, 0.0, 0.4691], ["Ga", 0.6667, 0.3333, 0.4691], ["Ga", 0.8333, 0.6667, 0.4691], ["Ga", 0.8333, 0.1667, 0.4691], ["N", 0.1667, 0.6667, 0.456], ["N", 0.3333, 1.0, 0.456], ["N", 0.1667, 0.1667, 0.456], ["N", 0.3333, 0.5, 0.456], ["N", 0.5, 0.8333, 0.456], ["N", 0.5, 0.3333, 0.456], ["N", 0.6667, 0.6667, 0.456], ["N", 0.8333, 1.0, 0.456], ["N", 0.6667, 0.1667, 0.456], ["N", 0.8333, 0.5, 0.456], ["N", 0.0, 0.8333, 0.456], ["N", 1.0, 0.3333, 0.456], ["Ga", 0.1667, 0.6667, 0.4158], ["Ga", 0.3333, 1.0, 0.4158], ["Ga", 0.1667, 0.1667, 0.4158], ["Ga", 0.3333, 0.5, 0.4158], ["Ga", 0.5, 0.8333, 0.4158], ["Ga", 0.5, 0.3333, 0.4158], ["Ga", 0.6667, 0.6667, 0.4158], ["Ga", 0.8333, 1.0, 0.4158], ["Ga", 0.6667, 0.1667, 0.4158], ["Ga", 0.8333, 0.5, 0.4158], ["Ga", 0.0, 0.8333, 0.4158], ["Ga", 1.0, 0.3333, 0.4158], ["N", 0.0, 0.5, 0.4027], ["N", 0.1667, 0.8333, 0.4027], ["N", 0.0, 0.0, 0.4027], ["N", 0.1667, 0.3333, 0.4027], ["N", 0.3333, 0.6667, 0.4027], ["N", 0.3333, 0.1667, 0.4027], ["N", 0.5, 0.5, 0.4027], ["N", 0.6667, 0.8333, 0.4027], ["N", 0.5, 0.0, 0.4027], ["N", 0.6667, 0.3333, 0.4027], ["N", 0.8333, 0.6667, 0.4027], ["N", 0.8333, 0.1667, 0.4027], ["Ga", 0.0, 0.5, 0.3625], ["Ga", 0.1667, 0.8333, 0.3625], ["Ga", 0.0, 0.0, 0.3625], ["Ga", 0.1667, 0.3333, 0.3625], ["Ga", 0.3333, 0.6667, 0.3625], ["Ga", 0.3333, 0.1667, 0.3625], ["Ga", 0.5, 0.5, 0.3625], ["Ga", 0.6667, 0.8333, 0.3625], ["Ga", 0.5, 0.0, 0.3625], ["Ga", 0.6667, 0.3333, 0.3625], ["Ga", 0.8333, 0.6667, 0.3625], ["Ga", 0.8333, 0.1667, 0.3625], ["N", 0.1667, 0.6667, 0.3494], ["N", 0.3333, 1.0, 0.3494], ["N", 0.1667, 0.1667, 0.3494], ["N", 0.3333, 0.5, 0.3494], ["N", 0.5, 0.8333, 0.3494], ["N", 0.5, 0.3333, 0.3494], ["N", 0.6667, 0.6667, 0.3494], ["N", 0.8333, 1.0, 0.3494], ["N", 0.6667, 0.1667, 0.3494], ["N", 0.8333, 0.5, 0.3494], ["N", 0.0, 0.8333, 0.3494], ["N", 1.0, 0.3333, 0.3494], ["H", 0.3333, 1.0, 0.3285], ["H", 0.1667, 0.1667, 0.3285], ["H", 0.3333, 0.5, 0.3285], ["H", 0.5, 0.8333, 0.3285], ["H", 0.6667, 0.6667, 0.3285], ["H", 0.6667, 0.1667, 0.3285], ["H", 0.8333, 0.5, 0.3285], ["H", 0.0, 0.8333, 0.3285], ["H", 1.0, 0.3333, 0.3285], ["Ga", 0.9965, 0.4975, 0.9983], ["Ga", 0.1622, 0.8313, 0.9981], ["Ga", 0.998, 0.001, 0.002], ["Ga", 0.1637, 0.3261, 0.9983], ["Ga", 0.3347, 0.6718, 0.0045], ["Ga", 0.3381, 0.1675, 0.0003], ["Ga", 0.5005, 0.4972, 0.0009], ["Ga", 0.661, 0.8308, 0.0004], ["Ga", 0.4931, 0.995, 0.9986], ["Ga", 0.6639, 0.3326, 0.9979], ["Ga", 0.8285, 0.6667, 0.0009], ["Ga", 0.8294, 0.1645, 0.9998], ["N", 0.1643, 0.6646, 0.0123], ["N", 0.3278, 0.9955, 0.0128], ["N", 0.1679, 0.1654, 0.0135], ["N", 0.3299, 0.4981, 0.0112], ["N", 0.5008, 0.8331, 0.015], ["N", 0.5038, 0.3364, 0.0144], ["N", 0.663, 0.6661, 0.0139], ["N", 0.8285, 0.9964, 0.0133], ["N", 0.6613, 0.1639, 0.0119], ["N", 0.8328, 0.5021, 0.0126], ["N", 0.9953, 0.8328, 0.0134], ["N", 0.0003, 0.3308, 0.0122], ["Ga", 0.1648, 0.6665, 0.0531], ["Ga", 0.3325, 0.9992, 0.0526], ["Ga", 0.1675, 0.1667, 0.0533], ["Ga", 0.3326, 0.4985, 0.0531], ["Ga", 0.5014, 0.8348, 0.0543], ["Ga", 0.5015, 0.3336, 0.0535], ["Ga", 0.6666, 0.6669, 0.0536], ["Ga", 0.8324, 0.9995, 0.0533], ["Ga", 0.6655, 0.1665, 0.0523], ["Ga", 0.8328, 0.4999, 0.0526], ["Ga", 0.9995, 0.8331, 0.0532], ["Ga", 0.0003, 0.333, 0.0525], ["N", 0.0, 0.5, 0.0664], ["N", 0.1667, 0.8333, 0.0664], ["N", 0.0, 0.0, 0.0664], ["N", 0.1667, 0.3333, 0.0664], ["N", 0.3333, 0.6667, 0.0664], ["N", 0.3333, 0.1667, 0.0664], ["N", 0.5, 0.5, 0.0664], ["N", 0.6667, 0.8333, 0.0664], ["N", 0.5, 0.0, 0.0664], ["N", 0.6667, 0.3333, 0.0664], ["N", 0.8333, 0.6667, 0.0664], ["N", 0.8333, 0.1667, 0.0664], ["Ga", 0.0, 0.5, 0.1066], ["Ga", 0.1667, 0.8333, 0.1066], ["Ga", 0.0, 0.0, 0.1066], ["Ga", 0.1667, 0.3333, 0.1066], ["Ga", 0.3333, 0.6667, 0.1066], ["Ga", 0.3333, 0.1667, 0.1066], ["Ga", 0.5, 0.5, 0.1066], ["Ga", 0.6667, 0.8333, 0.1066], ["Ga", 0.5, 0.0, 0.1066], ["Ga", 0.6667, 0.3333, 0.1066], ["Ga", 0.8333, 0.6667, 0.1066], ["Ga", 0.8333, 0.1667, 0.1066], ["N", 0.1667, 0.6667, 0.1197], ["N", 0.3333, 1.0, 0.1197], ["N", 0.1667, 0.1667, 0.1197], ["N", 0.3333, 0.5, 0.1197], ["N", 0.5, 0.8333, 0.1197], ["N", 0.5, 0.3333, 0.1197], ["N", 0.6667, 0.6667, 0.1197], ["N", 0.8333, 1.0, 0.1197], ["N", 0.6667, 0.1667, 0.1197], ["N", 0.8333, 0.5, 0.1197], ["N", 0.0, 0.8333, 0.1197], ["N", 1.0, 0.3333, 0.1197], ["Ga", 0.1667, 0.6667, 0.1599], ["Ga", 0.3333, 1.0, 0.1599], ["Ga", 0.1667, 0.1667, 0.1599], ["Ga", 0.3333, 0.5, 0.1599], ["Ga", 0.5, 0.8333, 0.1599], ["Ga", 0.5, 0.3333, 0.1599], ["Ga", 0.6667, 0.6667, 0.1599], ["Ga", 0.8333, 1.0, 0.1599], ["Ga", 0.6667, 0.1667, 0.1599], ["Ga", 0.8333, 0.5, 0.1599], ["Ga", 0.0, 0.8333, 0.1599], ["Ga", 1.0, 0.3333, 0.1599], ["N", 0.0, 0.5, 0.173], ["N", 0.1667, 0.8333, 0.173], ["N", 0.0, 0.0, 0.173], ["N", 0.1667, 0.3333, 0.173], ["N", 0.3333, 0.6667, 0.173], ["N", 0.3333, 0.1667, 0.173], ["N", 0.5, 0.5, 0.173], ["N", 0.6667, 0.8333, 0.173], ["N", 0.5, 0.0, 0.173], ["N", 0.6667, 0.3333, 0.173], ["N", 0.8333, 0.6667, 0.173], ["N", 0.8333, 0.1667, 0.173], ["Ga", 0.0, 0.5, 0.2132], ["Ga", 0.1667, 0.8333, 0.2132], ["Ga", 0.0, 0.0, 0.2132], ["Ga", 0.1667, 0.3333, 0.2132], ["Ga", 0.3333, 0.6667, 0.2132], ["Ga", 0.3333, 0.1667, 0.2132], ["Ga", 0.5, 0.5, 0.2132], ["Ga", 0.6667, 0.8333, 0.2132], ["Ga", 0.5, 0.0, 0.2132], ["Ga", 0.6667, 0.3333, 0.2132], ["Ga", 0.8333, 0.6667, 0.2132], ["Ga", 0.8333, 0.1667, 0.2132], ["N", 0.1667, 0.6667, 0.2263], ["N", 0.3333, 1.0, 0.2263], ["N", 0.1667, 0.1667, 0.2263], ["N", 0.3333, 0.5, 0.2263], ["N", 0.5, 0.8333, 0.2263], ["N", 0.5, 0.3333, 0.2263], ["N", 0.6667, 0.6667, 0.2263], ["N", 0.8333, 1.0, 0.2263], ["N", 0.6667, 0.1667, 0.2263], ["N", 0.8333, 0.5, 0.2263], ["N", 0.0, 0.8333, 0.2263], ["N", 1.0, 0.3333, 0.2263], ["H", 0.3333, 1.0, 0.2472], ["H", 0.1667, 0.1667, 0.2472], ["H", 0.3333, 0.5, 0.2472], ["H", 0.5, 0.8333, 0.2472], ["H", 0.6667, 0.6667, 0.2472], ["H", 0.6667, 0.1667, 0.2472], ["H", 0.8333, 0.5, 0.2472], ["H", 0.0, 0.8333, 0.2472], ["H", 1.0, 0.3333, 0.2472], ["N", 0.845, 0.3034, 0.6636], ["Si", 0.8127, 0.5617, 0.7807], ["O", 0.8651, 0.8849, 0.8243], ["O", 0.617, 0.8078, 0.6131], ["O", 0.5889, 0.4879, 0.7106], ["N", 0.4215, 0.5663, 0.8604], ["N", 0.6831, 0.0069, 0.9182], ["Ga", 0.1523, 0.3538, 0.7904], ["O", 0.7233, 0.6161, 0.7974], ["Ga", 0.2559, 0.6286, 0.7422], ["O", 0.3149, 0.5854, 0.7127], ["O", 0.0012, 0.0018, 0.9626], ["O", 0.4405, 0.8915, 0.708], ["O", 0.3794, 0.9694, 0.6615], ["O", 0.1335, 0.0762, 0.8713], ["Si", 0.3252, 0.7099, 0.7927], ["O", 0.8783, 0.5804, 0.6748], ["O", 0.475, 0.7549, 0.6601], ["O", 0.8328, 0.1325, 0.9638], ["O", 0.1705, 0.7392, 0.6848], ["Si", 0.3573, 0.9902, 0.7957], ["N", 0.1339, 0.6425, 0.888], ["O", 0.3875, 0.3791, 0.9096], ["Ga", 0.8129, 0.679, 0.655], ["O", 0.157, 0.3073, 0.6152], ["O", 0.6708, 0.031, 0.755], ["Si", 0.8309, 0.1473, 0.931], ["O", 0.5197, 0.5095, 0.9625], ["O", 0.716, 0.2491, 0.8111], ["O", 0.1463, 0.3198, 0.7106], ["O", 0.0883, 0.0637, 0.7178], ["O", 0.4795, 0.0103, 0.8156], ["O", 0.2923, 0.0918, 0.8003], ["O", 0.2036, 0.1171, 0.9275], ["O", 0.412, 0.7707, 0.7627], ["Ga", 0.9781, 0.8315, 0.9484], ["O", 0.986, 0.1575, 0.6551], ["Si", 0.0906, 0.1539, 0.6327], ["Ga", 0.6793, 0.0152, 0.8815], ["O", 0.834, 0.2921, 0.9226], ["Ga", 0.4934, 0.9484, 0.7453], ["O", 0.6953, 0.3844, 0.6118], ["O", 0.3239, 0.6125, 0.6144], ["O", 0.9744, 0.5137, 0.7133], ["Ga", 0.0418, 0.1647, 0.8812], ["Ga", 0.8324, 0.3559, 0.6284], ["O", 0.4154, 0.036, 0.7639], ["O", 0.4403, 0.9127, 0.9657], ["Ga", 0.1592, 0.4778, 0.6306], ["O", 0.6344, 0.8377, 0.8561], ["Si", 0.085, 0.1432, 0.9418], ["O", 0.8515, 0.5368, 0.9234], ["Ga", 0.1783, 0.9949, 0.8977], ["O", 0.9452, 0.8546, 0.6622], ["Si", 0.8822, 0.3639, 0.8132], ["O", 0.954, 0.7239, 0.7754], ["Ga", 0.5969, 0.8761, 0.6885], ["O", 0.3724, 0.4421, 0.6778], ["O", 0.9781, 0.3058, 0.8005], ["O", 0.994, 0.0242, 0.6103], ["Si", 0.6384, 0.1004, 0.8261], ["O", 0.1914, 0.0965, 0.6429], ["O", 0.0974, 0.7868, 0.9634], ["O", 0.7254, 0.4795, 0.7542], ["O", 0.8934, 0.4919, 0.7948], ["O", 0.6951, 0.8749, 0.7175], ["O", 0.4967, 0.4933, 0.6133], ["Ga", 0.3289, 0.0223, 0.6306], ["O", 0.9134, 0.1347, 0.7345], ["Si", 0.2446, 0.455, 0.6919], ["Ga", 0.3102, 0.1628, 0.7661], ["O", 0.625, 0.6628, 0.9166], ["O", 0.1366, 0.3527, 0.8674], ["O", 0.6322, 0.1099, 0.8589], ["Si", 0.0772, 0.1906, 0.7314], ["Si", 0.8338, 0.1532, 0.651], ["O", 0.6098, 0.7835, 0.9625], ["Ga", 0.5619, 0.9211, 0.6353], ["O", 0.2932, 0.9227, 0.898], ["O", 0.722, 0.0185, 0.8173], ["Si", 0.5292, 0.4671, 0.6801], ["N", 0.9811, 0.1548, 0.9183], ["Ga", 0.8238, 0.8026, 0.7911], ["O", 0.9819, 0.4707, 0.9618], ["Ga", 0.5004, 0.6455, 0.634], ["Si", 0.1138, 0.9355, 0.7217], ["Si", 0.1214, 0.7889, 0.7687], ["O", 0.624, 0.6121, 0.6613], ["O", 0.1622, 0.4731, 0.6667], ["O", 0.8316, 0.9082, 0.7634], ["Si", 0.6034, 0.3812, 0.7325], ["O", 0.2671, 0.3608, 0.818], ["O", 0.1828, 0.2832, 0.9611], ["Ga", 0.5278, 0.8816, 0.9381], ["O", 0.1667, 0.2362, 0.7616], ["Ga", 0.075, 0.5024, 0.862], ["O", 0.3914, 0.7531, 0.9152], ["O", 0.2077, 0.5517, 0.8345], ["O", 0.9939, 0.7796, 0.7136], ["Ga", 0.8203, 0.3776, 0.6946], ["N", 0.2378, 0.8094, 0.795], ["O", 0.8593, 0.0575, 0.8642], ["O", 0.7028, 0.3552, 0.9616], ["Ga", 0.4769, 0.5472, 0.8951], ["O", 0.1706, 0.8803, 0.6126], ["N", 0.8118, 0.1801, 0.6162], ["Si", 0.8416, 0.4128, 0.943], ["O", 0.4452, 0.7352, 0.8149], ["O", 0.4609, 0.9687, 0.6121], ["O", 0.4498, 0.2944, 0.7464], ["Ga", 0.0222, 0.8865, 0.6291], ["Ga", 0.0065, 0.6623, 0.9073], ["O", 0.4063, 0.1865, 0.6099], ["O", 0.9109, 0.4101, 0.8452], ["O", 0.3906, 0.8048, 0.8637], ["Ga", 0.5272, 0.353, 0.627], ["Si", 0.3017, 0.783, 0.8921], ["O", 0.2286, 0.5479, 0.7786], ["Si", 0.2636, 0.4453, 0.8446], ["O", 0.537, 0.345, 0.6634], ["N", 0.694, 0.0079, 0.6621], ["O", 0.7957, 0.7032, 0.9619], ["Si", 0.7752, 0.9828, 0.7426], ["O", 0.2622, 0.9815, 0.7076], ["O", 0.8635, 0.7068, 0.6158], ["O", 0.1473, 0.9418, 0.7554], ["O", 0.0086, 0.83, 0.9114], ["Si", 0.3118, 0.891, 0.6896], ["Si", 0.6366, 0.6602, 0.9493], ["Si", 0.7824, 0.9498, 0.8385], ["O", 0.4044, 0.2017, 0.9658], ["O", 0.6616, 0.2964, 0.7152], ["Si", 0.4642, 0.7295, 0.8482], ["Ga", 0.373, 0.3018, 0.9419], ["O", 0.0138, 0.4912, 0.6139], ["Si", 0.0102, 0.6564, 0.6975], ["O", 0.1511, 0.7119, 0.744]]}, "definitions": "The barrier for holes is the channel's valence edge less the insulator's, and that for electrons is the insulator's conduction edge less the channel's. By our own rule, the glass's valence edge passes over one filled level for every 20 anions, which in oxides usually puts it 0.2 to 0.7 eV under the highest, and with nitrogen can put it further. Its conduction edge passes over up to as many empty levels that are spread over fewer than ten atoms.", "run_times": ["r²SCAN and HSE06 on the channel's crystal (4 atoms): 11 s on 16 vCPUs (Intel Xeon).", "melt, quench and vibrations of the glass with PET-MAD, 6 runs (123 atoms): 1,172 to 3,433 s each on 4 vCPUs (AMD EPYC, Intel Xeon).", "r²SCAN relaxation of the glass in the DFT code, 6 runs (123 atoms): 211 to 495 s each on 16 vCPUs (AMD EPYC, Intel Xeon).", "levels of the glass in the DFT code, once with HSE06 and twice with dielectric-dependent PBE0, 6 runs (123 atoms): 395 to 811 s each on 16 vCPUs (AMD EPYC, Intel Xeon).", "melt and quench of the insulator on the channel with PET-MAD, 10 runs (305 atoms): 1,363 to 1,988 s each on 16 vCPUs (AMD EPYC).", "r²SCAN relaxation of the stack in the DFT code, 10 runs (395 atoms): 344 to 1,067 s each on 16 vCPUs (Intel Xeon)."]}